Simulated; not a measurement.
{"formula": "Ba2SnS3F2", "space_group": "Pnma", "property": "phonon spectrum", "method": {"name": "harmonic phonons by finite displacements in r²SCAN", "program": "The DFT code for the forces and phonopy 4.13 for the interpolation, with our own scripts for the force constants and sums", "known_error": "In our tests of r²SCAN on insulators without moments, the highest optical frequency at Γ, without any longitudinal shift, was typically 1.3% from the measured one (91 crystals) and the entropy at 298 K 1.2% (62), with nine in ten within about 6 and 4%, but one soft polar mode was 30% too low."}, "notes": ["The force constants are from frozen waves at 8 distinct wavevectors, on a superlattice that is at least 12 Å across.", "The LO–TO splitting is from Born charges and ε∞ found by perturbation theory with r²SCAN.", "The sums over the modes are given whether or not the crystal survives to each temperature, and leave out anharmonicity and thermal expansion.", "An instability between the calculated wavevectors could be missed, as could a weak one to a uniform strain.", "The Debye temperature is that of a Debye spectrum with the same mean frequency, and can lie far from the usual one, which rests on the sound waves.", "The dispersion's lines are in the reciprocal axes of the conventional cell, and run from Γ up to the wave that doubles the primitive cell. A point with * is interpolated, which is least sure for the lowest branches, and can make a real mode imaginary. At ζ = 0 the longitudinal modes have their shift for that direction. Only the lowest and the highest modes are listed, and … stands for the rest.", "Wavevectors q are in the reciprocal axes of the conventional cell.", "The values leave out spin–orbit coupling.", "The remaining notes are on the crystal's structure and ground state.", "The gap in r²SCAN is typically 20 to 30% too narrow, by our tests."], "structure": {"cell": {"a": 6.255, "b": 19.333, "c": 6.361}, "sites": [["Ba", "8d", 0.247, 0.076, -0.0025], ["Sn", "4c", 0.3431, 0.25, 0.5838], ["S", "4c", 0.2368, 0.25, 0.9584], ["S", "8d", 0.2568, 0.6373, -0.0159], ["F", "8d", 0.0009, 0.4993, 0.2528]], "relaxed_in": "r²SCAN", "starting_structure": "a measured one from the Crystallography Open Database"}, "values": {"has_imaginary_modes": false, "highest_frequency_cm-1": 420, "optical_frequencies_at_gamma_cm-1": [34, 37, 45, 45, 64, 66, 66, 68, 71, 74, 78, 79, 81, 82, 84, 85, 86, 87, 87, 87, 87, 89, 92, 94, 98, 109, 114, 122, 125, 126, 127, 128, 130, 135, 135, 137, 138, 148, 148, 154, 154, 155, 158, 159, 160, 160, 161, 174, 177, 179, 179, 180, 180, 191, 192, 192, 193, 194, 194, 194, 206, 206, 206, 207, 208, 208, 210, 231, 231, 237, 237, 255, 265, 268, 270, 271, 282, 282, 304, 304, 305, 305, 315, 317, 326, 357, 358, 368, 369, 393, 393, 409, 420], "frequencies_at_zone_boundary_cm-1": {"q = (0, 1/2, 0)": [20, 20, 21, 21, 35, 35, 56, 56, 57, 57, 75, 75, 78, 78, 79, 79, 84, 84, 85, 85, 87, 87, 91, 91, 92, 92, 95, 95, 111, 111, 123, 123, 128, 128, 130, 130, 136, 136, 136, 136, 148, 148, 154, 154, 156, 156, 160, 160, 160, 160, 175, 175, 179, 179, 180, 180, 191, 191, 192, 192, 194, 194, 206, 206, 207, 207, 207, 207, 210, 210, 231, 231, 237, 237, 266, 266, 270, 270, 282, 282, 304, 304, 305, 305, 316, 316, 326, 326, 358, 358, 368, 368, 393, 393, 420, 420], "q = (0, 0, 1/2)": [47, 47, 50, 50, 51, 51, 62, 62, 66, 66, 68, 68, 70, 70, 82, 82, 83, 83, 90, 90, 96, 96, 100, 100, 100, 100, 103, 103, 106, 106, 115, 115, 118, 118, 124, 124, 124, 124, 132, 132, 151, 151, 154, 154, 155, 155, 163, 163, 166, 166, 174, 174, 186, 186, 186, 186, 192, 192, 196, 196, 206, 206, 207, 207, 208, 208, 208, 208, 223, 223, 223, 223, 250, 250, 254, 254, 264, 264, 266, 266, 283, 283, 305, 305, 307, 307, 331, 331, 361, 361, 365, 365, 395, 395, 401, 401], "q = (0, 1/2, 1/2)": [47, 47, 48, 48, 56, 56, 60, 60, 65, 65, 69, 69, 73, 73, 74, 74, 89, 89, 92, 92, 95, 95, 98, 98, 100, 100, 102, 102, 108, 108, 114, 114, 120, 120, 122, 122, 125, 125, 132, 132, 151, 151, 154, 154, 155, 155, 163, 163, 166, 166, 174, 174, 186, 186, 186, 186, 192, 192, 196, 196, 207, 207, 207, 207, 208, 208, 208, 208, 222, 222, 224, 224, 249, 249, 255, 255, 264, 264, 266, 266, 283, 283, 305, 305, 307, 307, 331, 331, 360, 360, 365, 365, 396, 396, 401, 401], "q = (1/2, 0, 0)": [54, 54, 56, 56, 60, 60, 62, 62, 66, 66, 67, 67, 74, 74, 81, 81, 82, 82, 94, 94, 95, 95, 100, 100, 104, 104, 106, 106, 107, 107, 110, 110, 118, 118, 123, 123, 127, 127, 128, 128, 154, 154, 154, 154, 155, 155, 155, 155, 170, 170, 174, 174, 188, 188, 188, 188, 194, 194, 195, 195, 206, 206, 206, 206, 212, 212, 212, 212, 222, 222, 222, 222, 251, 251, 252, 252, 261, 261, 261, 261, 305, 305, 305, 305, 309, 309, 314, 314, 362, 362, 364, 364, 396, 396, 400, 400], "q = (1/2, 1/2, 0)": [56, 56, 56, 56, 58, 58, 58, 58, 68, 68, 68, 68, 74, 74, 74, 74, 91, 91, 91, 91, 96, 96, 96, 96, 106, 106, 106, 106, 108, 108, 108, 108, 120, 120, 120, 120, 128, 128, 128, 128, 154, 154, 154, 154, 155, 155, 155, 155, 172, 172, 172, 172, 188, 188, 188, 188, 194, 194, 194, 194, 206, 206, 206, 206, 212, 212, 212, 212, 222, 222, 222, 222, 251, 251, 251, 251, 261, 261, 261, 261, 305, 305, 305, 305, 311, 311, 311, 311, 363, 363, 363, 363, 398, 398, 398, 398], "q = (1/2, 0, 1/2)": [63, 63, 64, 64, 64, 64, 68, 68, 71, 71, 73, 73, 74, 74, 74, 74, 75, 75, 75, 75, 87, 87, 94, 94, 101, 101, 103, 103, 119, 119, 122, 122, 130, 130, 131, 131, 131, 131, 131, 131, 147, 147, 148, 148, 148, 148, 149, 149, 176, 176, 177, 177, 196, 196, 197, 197, 210, 210, 211, 211, 212, 212, 212, 212, 213, 213, 213, 213, 217, 217, 217, 217, 246, 246, 247, 247, 250, 250, 250, 250, 304, 304, 304, 304, 310, 310, 310, 310, 362, 362, 362, 362, 394, 394, 395, 395], "q = (1/2, 1/2, 1/2)": [63, 63, 63, 63, 68, 68, 68, 68, 71, 71, 71, 71, 74, 74, 74, 74, 74, 74, 74, 74, 90, 90, 90, 90, 103, 103, 103, 103, 122, 122, 122, 122, 128, 128, 128, 128, 132, 132, 132, 132, 148, 148, 148, 148, 149, 149, 149, 149, 176, 176, 176, 176, 196, 196, 196, 196, 211, 211, 211, 211, 212, 212, 212, 212, 213, 213, 213, 213, 217, 217, 217, 217, 247, 247, 247, 247, 250, 250, 250, 250, 304, 304, 304, 304, 310, 310, 310, 310, 362, 362, 362, 362, 394, 394, 394, 394]}, "dispersion_cm-1": {"(ζ, 0, 0)": {"ζ = 0": [0, 0, 0, 34, 37, 45, 45, 64, 66, 66, 68, 71, 74, 78, 79, 81, 82, "…", 375, 393, 393, 409, 420], "ζ = 1/4*": [28, 32, 43, 45, 49, 52, 53, 66, 68, 68, 71, 74, 76, 78, 79, "…", 372, 393, 394, 404, 411], "ζ = 1/2": [54, 54, 56, 56, 60, 60, 61, 61, 66, 66, 67, 67, 74, 74, 81, 81, 82, 82, 94, 94, 95, 95, 100, 100, 104, 104, 106, 106, 107, 107, "…", 314, 314, 362, 362, 364, 364, 396, 396, 400, 400]}, "(0, ζ, 0)": {"ζ = 0": [0, 0, 0, 34, 38, 45, 45, 64, 66, 66, 68, 71, 74, 78, 79, 81, 82, "…", 369, 393, 393, 420, 420], "ζ = 1/4*": [10, 11, 18, 29, 31, 50, 50, 52, 62, 63, 71, 75, 78, 79, 80, "…", 369, 393, 393, 420, 420], "ζ = 1/2": [20, 20, 21, 21, 35, 35, 56, 56, 57, 57, 75, 75, 78, 78, 79, 79, 84, 84, 85, 85, 87, 87, 91, 91, 92, 92, 95, 95, 111, 111, "…", 326, 326, 358, 358, 369, 369, 393, 393, 420, 420]}, "(0, 0, ζ)": {"ζ = 0": [0, 0, 0, 34, 37, 45, 45, 64, 66, 67, 68, 71, 74, 78, 79, 81, 82, "…", 369, 393, 393, 409, 420], "ζ = 1/4*": [27, 29, 41, 45, 45, 47, 48, 64, 64, 69, 70, 71, 76, 77, 79, "…", 367, 393, 394, 405, 412], "ζ = 1/2": [47, 47, 50, 50, 51, 51, 62, 62, 66, 66, 68, 68, 70, 70, 82, 82, 83, 83, 90, 90, 96, 96, 100, 100, 100, 100, 103, 103, 106, 106, "…", 331, 331, 361, 361, 365, 365, 395, 395, 401, 401]}}, "density_of_states": {"bin_width_cm-1": 25, "percent_of_modes": [0, 3, 11, 13, 9, 8, 9, 10, 10, 4, 6, 2, 6, 1, 4, 3, 1]}, "mean_frequency_cm-1": 179, "mean_frequency_by_element_cm-1": {"Ba": 97, "Sn": 145, "S": 219, "F": 217}, "debye_temperature_of_the_mean_frequency_K": 343, "widest_gap_cm-1": 23, "branch_groups": [{"branches": 40, "range_cm-1": [0, 141], "kinetic_energy_percent": {"Ba": 56, "S": 21, "Sn": 21}}, {"branches": 48, "range_cm-1": [147, 334], "kinetic_energy_percent": {"F": 48, "S": 44}}, {"branches": 4, "range_cm-1": [357, 375], "kinetic_energy_percent": {"S": 93}}, {"branches": 4, "range_cm-1": [393, 420], "kinetic_energy_percent": {"S": 72, "Sn": 26}}], "zero_point_energy_meV_per_atom": 33.2, "vibrational_free_energy_meV_per_atom": {"50 K": 33, "100 K": 29, "200 K": 9, "298 K": -21, "600 K": -154, "1000 K": -391}, "vibrational_entropy_J_per_K_mol_atoms": {"50 K": 4.0, "100 K": 11.8, "200 K": 24.6, "298 K": 33.5, "600 K": 50.3, "1000 K": 62.9}, "isochoric_heat_capacity_J_per_K_mol_atoms": {"50 K": 7.5, "100 K": 15.2, "200 K": 21.3, "298 K": 23.1, "600 K": 24.5, "1000 K": 24.8}, "isochoric_specific_heat_at_298_K_J_per_g_K": 0.351, "mean_on_site_force_constant_N_per_m": {"Ba": 90, "Sn": 235, "S": 110, "F": 55}, "rms_displacement_along_one_axis_at_298_K_Å": {"Ba": 0.097, "Sn": 0.1, "S": 0.112, "F": 0.114}, "rms_displacement_along_one_axis_at_0_K_Å": {"Ba": 0.038, "Sn": 0.039, "S": 0.056, "F": 0.067}, "rms_displacement_by_axis_at_298_K_Å": {"Ba": {"a": 0.094, "b": 0.101, "c": 0.097}, "Sn": {"a": 0.1, "b": 0.09, "c": 0.109}, "S": {"a": 0.109, "b": 0.108, "c": 0.118}, "F": {"a": 0.113, "b": 0.114, "c": 0.115}}}, "ground_state": {"method": "r²SCAN", "program": "dft", "energy_above_hull_meV_per_atom": 0, "magnetic_order": "none"}, "notes_on_the_results": {"notes": ["The optical frequencies at Γ are without the shift of the longitudinal modes, which takes none above the highest.", "The zone's boundary is listed only where a wave doubles the cell. The softest mode there has 56% of its kinetic energy on Ba, 20% on Sn and 17% on S, and moves the atoms mostly along c."]}, "run_times": {"this_property": ["r²SCAN single point, 116 runs: from 27 s (32 atoms, 64 k-points) to 1.9 min (64 atoms, 32 k-points) on 16 vCPUs (AMD EPYC), summing to 2.4 h.", "r²SCAN DFPT permittivity and Born charges with their ground state (32 atoms, 18 k-points, further k-points of its own for the field's response): 1.8 min on 16 vCPUs (Intel Xeon).", "phonopy, phonon spectrum and thermal properties from given force constants (32 atoms): 6 s on 4 vCPUs (AMD EPYC).", "phonopy, phonon density of states from given force constants (32 atoms): 2 s on 4 vCPUs (AMD EPYC).", "phonopy, phonon dispersion from given force constants (32 atoms): 2 s on 4 vCPUs (AMD EPYC).", "Together these used 38 vCPU-hours."]}}